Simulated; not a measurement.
{"formula": "C6H8N12Zn", "space_group": "P-1", "property": "relaxed structure and formation energy", "method": {"name": "r²SCAN+rVV10", "program": "dft", "known_error": "On molecular and organic crystals with hydrogen in our tests, none with a Hubbard U, it put 14 formation energies 0.1 eV per atom below their measured enthalpies, and made volumes 5% too small, on average. Its competing phases and elements may have used any of our builds. Put on one zero, their energies agreed within 0.13 meV per atom in nine of ten, but about one magnetic run in fifty ended in another state."}, "notes": ["The hull is built from a list of measured and predicted phases of these elements, in the same method. Most of those were relaxed by a learned potential and then loosely by DFT, which in a few left the potential's cell as it was.", "The formation energy leaves out zero-point energy, which matters with so much hydrogen.", "An organic compound can lie far above the hull and still keep, since its bonds change only over high barriers.", "The groups are judged by their atoms' distances, and leave out bonds to metals.", "A label such as C1 counts that element's sites, in the structure's order.", "The formation energy is relative to hcp Zn, graphite, N₂ molecules and H₂ molecules.", "Our list of phases has no other structure of this formula, so none was compared.", "r²SCAN makes azides too stable beside N₂. In our tests without dispersion, 11 metal azides all came out below their measured formation enthalpies (Gray and Waddington, 1956, Proc. R. Soc. Lond. A 235, 106), by 0.5 to 1.1 eV for each N₃ group. So an azide can seem stable though the real one would release energy by giving off N₂.", "The gap in r²SCAN+rVV10 is typically 20 to 30% too narrow, by our tests."], "values": {"formation_energy_eV_per_atom": 0.083, "energy_above_hull_meV_per_atom": 282, "cohesive_energy_eV_per_atom": 4.52, "band_gap_eV": 3.5, "gap_is_direct": false, "least_direct_gap_eV": 3.51, "density_g_per_cm3": 1.9, "volume_Å3_per_atom": 10.18, "magnetic_order": "none", "covalent_groups_of_non_metals_per_formula_unit": {"C6H8N6": 1, "N3": 2}, "dimensions_of_bonding": 1, "is_polar": false, "nearest_neighbours_Å": {"C–H": 1.08, "N–N": 1.15, "C–N": 1.32, "Zn–N": 1.99}, "neighbours": {"Zn": "5 N (4 at 1.99 to 2.04 and 1 at 2.41 Å) [distorted ZnN₅ trigonal bipyramid; 1 more N at 2.86 Å]", "C1, C3, C5 and C6": "1 H at 1.08 Å and 2 N at 1.32 to 1.36 Å (N–C–N 109 to 113°)", "C2 and C4": "2 H at 1.09 Å (109° apart), 1 N at 1.45 Å and 1 C at 1.52 Å (N–C–C 111°)", "N1 and N10": "1 N at 1.15 to 1.16 Å", "N2 and N7": "2 N at 1.15 to 1.20 Å (177 to 178° apart)", "N3": "1 N at 1.20 Å and 2 Zn at 1.99 and 2.41 Å", "N4": "1 N at 1.18 Å and 1 Zn at 2.04 Å (N–N–Zn 142°)", "N5 and N9": "2 C at 1.33 to 1.36 Å (104° apart) and 1 Zn at 2.01 to 2.04 Å", "N6 and N12": "2 C at 1.33 to 1.45 Å and 1 N at 1.36 Å", "N8 and N11": "1 C at 1.32 Å and 1 N at 1.36 Å (C–N–N 103°)", "H1, H2, H3, H4, H5, H6, H7 and H8": "1 C at 1.08 to 1.09 Å"}, "shortest_distances_of_other_pairs_Å": {"Zn–Zn": 3.48}, "lowest_mixture_of_other_formulas": [{"formula": "C3H6N6", "space_group": "P2_1/c", "share_of_atoms": 0.463, "formation_energy_eV_per_atom": -0.23}, {"formula": "ZnCN3H3", "space_group": "Cm", "share_of_atoms": 0.296, "formation_energy_eV_per_atom": -0.291, "structure_is_from": "our own calculations"}, {"formula": "N2", "space_group": "P4_2/mnm", "share_of_atoms": 0.148, "formation_energy_eV_per_atom": -0.047, "structure_is_from": "the Materials Project"}, {"formula": "C", "share_of_atoms": 0.093}], "energy_above_that_mixture_meV_per_atom": 282}, "structure": {"cell": {"a": 7.409, "b": 8.668, "c": 9.146, "alpha": 95.71, "beta": 104.56, "gamma": 101.75}, "sites": [["Zn", "2i", 0.1441, 0.1675, 0.4623], ["C", "2i", 0.141, 0.9009, 0.2171], ["C", "2i", 0.1478, 0.7345, 0.979], ["C", "2i", 0.2505, 0.1272, 0.1621], ["C", "2i", 0.3391, 0.7054, 0.9657], ["C", "2i", 0.4065, 0.2005, 0.7844], ["C", "2i", 0.4588, 0.4143, 0.6907], ["N", "2i", 0.0088, 0.4347, 0.7033], ["N", "2i", 0.0761, 0.4724, 0.3413], ["N", "2i", 0.1324, 0.9144, 0.5518], ["N", "2i", 0.1666, 0.3789, 0.3813], ["N", "2i", 0.1875, 0.056, 0.2718], ["N", "2i", 0.1748, 0.8816, 0.081], ["N", "2i", 0.2506, 0.8362, 0.5675], ["N", "2i", 0.2454, 0.0249, 0.0436], ["N", "2i", 0.3495, 0.2621, 0.6583], ["N", "2i", 0.3686, 0.7663, 0.5828], ["N", "2i", 0.4204, 0.5511, 0.1713], ["N", "2i", 0.4573, 0.6883, 0.1127], ["H", "2i", 0.0595, 0.7432, 0.8666], ["H", "2i", 0.0841, 0.8024, 0.2697], ["H", "2i", 0.0714, 0.6386, 0.0253], ["H", "2i", 0.2984, 0.2549, 0.171], ["H", "2i", 0.3129, 0.5965, 0.8853], ["H", "2i", 0.3499, 0.0827, 0.8055], ["H", "2i", 0.4183, 0.8051, 0.926], ["H", "2i", 0.4448, 0.499, 0.6124]], "relaxed_in": "r²SCAN+rVV10", "before_relaxation": {"source": "a measured one from the Crystallography Open Database", "space_group": "P-1", "cell": {"a": 7.646, "b": 8.69, "c": 9.266, "alpha": 95.43, "beta": 105.05, "gamma": 100.88}, "sites": [["Zn", "2i", 0.1354, 0.1726, 0.4578], ["C", "2i", 0.1454, 0.9091, 0.2179], ["C", "2i", 0.1634, 0.7421, 0.9877], ["C", "2i", 0.2498, 0.1337, 0.1648], ["C", "2i", 0.3501, 0.7126, 0.9782], ["C", "2i", 0.4014, 0.199, 0.7742], ["C", "2i", 0.448, 0.4117, 0.6833], ["N", "2i", 0.0158, 0.4336, 0.7262], ["N", "2i", 0.0641, 0.4758, 0.3291], ["N", "2i", 0.1289, 0.9114, 0.5494], ["N", "2i", 0.1502, 0.3848, 0.3806], ["N", "2i", 0.1847, 0.0634, 0.2713], ["N", "2i", 0.1848, 0.8897, 0.087], ["N", "2i", 0.2475, 0.8359, 0.5692], ["N", "2i", 0.2526, 0.0331, 0.0504], ["N", "2i", 0.3418, 0.2612, 0.6505], ["N", "2i", 0.3654, 0.7693, 0.5878], ["N", "2i", 0.4322, 0.5556, 0.1818], ["N", "2i", 0.4652, 0.694, 0.125], ["H", "2i", 0.0859, 0.7472, 0.8852], ["H", "2i", 0.0969, 0.8261, 0.2661], ["H", "2i", 0.0984, 0.6525, 0.0263], ["H", "2i", 0.2897, 0.2452, 0.1723], ["H", "2i", 0.3299, 0.6157, 0.9052], ["H", "2i", 0.3557, 0.0938, 0.7885], ["H", "2i", 0.4157, 0.8027, 0.9406], ["H", "2i", 0.4363, 0.4863, 0.6147]]}}, "measured": ["Measured at 193 K: a = 7.646 Å, b = 8.690 Å, c = 9.266 Å, α = 95.43°, β = 105.05° and γ = 100.88° (Acta Crystallographica C, 2004; COD 2014085). The relaxed volume is 4.8% smaller. In the measured cell, the relaxed fractional coordinates put every atom within 0.23 Å of its measured place."], "notes_on_the_results": {"notes": ["DFT reaches this structure both by itself and after a learned potential has taken the relaxation's first steps. No distortion of lower symmetry was looked for, except any that an order of spins or orbitals brings, so the crystal may be unstable against one.", "Through its 5 N, Zn shares an edge with 1 Zn. That count leaves out C.", "The strongest bonds, judged by their lengths, form chains, and the shortest contact between those is N–H at 2.09 Å. Between atoms other than H it is C–N at 3.12 Å.", "No moments survive from a start with parallel spins.", "The band gap is indirect, from the zone-boundary point k = (0.5, 0, 0) to a point near k = (0.27, −0.18, 0.22). At their nearest, the two edges' k-points lie 0.27 Å⁻¹ apart. The least direct gap lies at a point near k = (0.28, −0.09, 0.21). Here k is in the reciprocal axes of the conventional cell."]}, "run_times": {"relaxation_and_ground_state": ["The learned potential PET-MAD, first guess at the structure, which DFT may not use (54 atoms): 59 s on 4 vCPUs (AMD EPYC).", "r²SCAN+rVV10 single point, 2 runs (54 atoms, 18 k-points, spin-polarised): 14 to 16 s each on 16 vCPUs.", "r²SCAN+rVV10 relaxation, 5 runs (54 atoms): from 11 s (18 k-points, 2 steps) to 43 s (18 k-points, 17 steps) on 16 vCPUs (AMD EPYC), summing to 2.0 min.", "r²SCAN+rVV10 single point with band energies, 3 runs (54 atoms, 18 k-points): from 15 s (bands at 30 k-points) to 21 s (bands at 78 k-points) on 16 vCPUs (AMD EPYC), summing to 52 s.", "Together these used 58 vCPU-minutes."]}}